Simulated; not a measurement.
{"formula": "Zr6In2H", "space_group": "Fm-3m", "property": "optical response and colour of a metal", "method": {"name": "r²SCAN", "program": "dft", "known_error": "In our tests on 21 metals, its reflectance near 633 nm missed the measured one by 4 percentage points in the median, but by 19 to 28 in copper, TiN and AuAl₂, and in an earlier test by 38 in VN."}, "notes": ["The spectrum is that of independent particles, without local fields or spin–orbit coupling. The free electrons' damping isn't calculated, but taken as 0.1 eV. The transitions between bands are smeared by 0.1 eV, and their lifetimes, which would smooth peaks and dips, are left out.", "A reflectance is a flat surface's at normal incidence, and the colour is that of its mirror reflection in daylight. They and ε are means over polarisations. The film is free-standing and has that mean ε, and the sunlight is AM1.5G. The sphere is far smaller than the wavelength, and a value for a range is a mean over photon energy. The dip is the lowest clear local minimum from 390 to 750 nm, and its place is only rough.", "The lowest plasmon is taken as the first energy at which ε₁ rises through zero with an ε₂ under 2, or under 5 if that zero is sharp. The strongest peak of energy loss can lie far higher. Over 8 eV ε₁ often grazes zero, so the plasmon can be many eV wide, and another zero could have counted. Its energy hasn't been tested against measurement."], "values": {"unscreened_plasma_energy_of_free_electrons_eV": 2.95, "lowest_plasmon_eV": 15.73, "interband_onset_eV": null, "reflectance_percent": {"450 nm": 47, "550 nm": 54, "633 nm": 53, "650 nm": 53}, "permittivity_at_633_nm": {"ε1": 0.38, "ε2": 20}, "dip_in_reflectance": {"wavelength_nm": 450, "reflectance_percent": 47}, "interband_ε2": {"0.5 eV": 71, "0.75 eV": 61, "1 eV": 47, "1.25 eV": 38, "1.5 eV": 28, "2 eV": 20, "3 eV": 16, "5 eV": 5.3}, "colour_CIELAB": {"L*": 78, "a*": -2, "b*": 5, "C*": 5}, "sunlight_absorbed_by_an_opaque_piece_percent": 41, "daylight_through_a_10_nm_film_percent": 24, "absorption_of_a_small_sphere_in_water_um2_per_um3": {"400 to 700 nm": 15, "700 to 1350 nm": 4.8}, "mean_interband_ε2_from_800_to_2500_nm": 47}, "structure": {"cell": {"a": 8.958}, "sites": [["Zr", "24e", 0.2505, 0, 0], ["In", "8c", 0.25, 0.25, 0.25], ["H", "4a", 0, 0, 0]], "relaxed_in": "r²SCAN", "starting_structure": "a calculated one from the Alexandria database"}, "ground_state": {"method": "r²SCAN", "program": "dft", "energy_above_hull_meV_per_atom": 0, "magnetic_order": "none"}, "notes_on_the_results": {"notes": ["The mean ε₁ first rises through zero at 0.56 eV, but with an ε₂ of 69 that is too damped to count as a plasmon. The lowest zero that is sharp, or has little loss, is the plasmon at 15.73 eV.", "Up to 8 eV, the mean ε₂ of the transitions between bands has a local peak of 10 at 6.6 eV. It is already over 1 at 0.3 eV, the lowest energy that is looked at, so no onset is given. A clear window, in which it stays under 1 just above the plasmon, is looked for only where the plasmon lies under 5 eV.", "Between 0.5 and 5 eV, a small sphere of it in water absorbs with its most prominent peak at 4.80 eV, where its cross-section for each volume is 94 μm² per μm³ and ε is −2.3 + 5.1i. The sphere's plasmon needs ε₁ near −3.5 and a small ε₂."]}, "run_times": {"this_property": ["r²SCAN single point with independent-particle optics (9 atoms, 7×7×7 k-mesh, 132 bands, k·p interpolation between the k-points): 71 s on 4 vCPUs (Intel Xeon)."]}}